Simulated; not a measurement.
{"formula": "CaMnSe2", "space_group": "R-3m", "property": "electric field gradients and quadrupole couplings", "method": {"name": "r²SCAN", "program": "dft", "known_error": "In our tests on 74 crystals, none a known magnet or with a U, 83 quadrupole couplings lay typically 10% from the measured ones, but small ones can be far off, and in four salts with nearly degenerate d orbitals Fe's Mössbauer splittings were mostly 1.6 to 3 times too large."}, "notes": ["The gradients are for atoms at rest. Vzz is the tensor's principal value of largest size. A coupling is the size of eQVzz/h, for the isotope's tabulated quadrupole moment Q (Stone, IAEA, INDC(NDS)-0833, 2021).", "The gradients are those of the magnetic state, whose order, uneven filling of the orbitals or slight distortion can give a site a gradient or an asymmetry that the structure's symmetry forbids. Where it makes a site's atoms differ, the largest is given. An NQR line leaves out the hyperfine field of that order, which would split it.", "The remaining notes are on the crystal's structure and ground state.", "r²SCAN can choose the wrong magnetic order, or give one to a crystal that really has none."], "caution": "The crystal's structure or ground state is in some doubt; see the notes after the results.", "structure": {"cell": {"a": 4.033, "c": 19.627}, "sites": [["Ca", "3a", 0, 0, 0], ["Mn", "3b", 0, 0, 0.5], ["Se", "6c", 0, 0, 0.2426]], "relaxed_in": "r²SCAN", "starting_structure": "a calculated one from the Materials Project"}, "values": {"sites": {"Ca": {"Vzz_1e21_V_per_m2": -0.24, "asymmetry": 0.09, "isotope": "43Ca", "quadrupole_coupling_size_MHz": 0.232, "highest_NQR_line_MHz": 0.05}, "Mn": {"Vzz_1e21_V_per_m2": 0.5, "asymmetry": 0.04, "Vzz_axis": "along c", "isotope": "55Mn", "quadrupole_coupling_size_MHz": 3.98, "highest_NQR_line_MHz": 1.19}, "Se": {"Vzz_1e21_V_per_m2": -1.68, "asymmetry": 0.13}}}, "ground_state": {"method": "r²SCAN", "program": "dft", "energy_above_hull_meV_per_atom": 59, "magnetic_order": "antiferromagnetic"}, "notes_on_the_results": {"notes": ["By Löwdin's projections, Mn's d orbitals hold 5.32 electrons, and dxy + dx²−y² − (dxz + dyz)/2 − dz² is 0.00, with z along the axis of Vzz. These counts move charge from anions to cations, so they compare only between sites with like neighbours, and to about 0.03 electron. A positive imbalance makes Vzz more positive, but uneven p orbitals, which aren't counted, often outweigh it.", "The remaining notes are on the crystal's structure and ground state.", "Without a U, the gap in r²SCAN of a compound with moments on an open d shell can be several times too narrow."]}, "run_times": {"this_property": ["r²SCAN single point with electric field gradients (16 atoms, 128 k-points, spin-polarised): 27 s on 16 vCPUs (AMD EPYC).", "r²SCAN single point (16 atoms, 128 k-points, spin-polarised): 29 s on 16 vCPUs (AMD EPYC).", "Together these used 15 vCPU-minutes."]}}